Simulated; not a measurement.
{"formula": "AgSnO(AsO4)", "space_group": "C2/c", "property": "point defect", "of": {"defect": "Al on Sn's site"}, "method": {"name": "HSE06 supercell at one k-point, with the atoms held where r²SCAN left them after a search in PBEsol, and corrected for its size", "program": "VASP 6.6.1, with our DFT code for the band gap and the permittivities, and pydefect 0.10.1 for the correction", "known_error": "Only two deep acceptors' levels were checked, which were 0.06 and 0.13 eV deeper than measured; it binds localised holes less deeply than our study in r²SCAN, by up to 2 eV in the widest gaps."}, "notes": ["Charges from +1 to −1 were calculated, in a supercell of 80 atoms whose images lie 10.4 Å apart. There, at one mean-value k-point, away from Γ, VASP relaxed nine defect structures with PBEsol, and then, with r²SCAN, the best at each charge that the defect held. A relaxation stops, often at its first step in the second functional, once it is predicted to gain under 4 meV more in the first or 8 meV in the second, and that gain is counted. One that runs out of steps may have up to 50 meV left. The size correction (after Kumagai and Oba) uses a static permittivity of 9.2 to 11.6 by axis.", "The remaining notes are on the crystal's structure and ground state.", "r²SCAN puts Cu's and Ag's filled d levels too high, so such a compound's gap is typically 0.8 to 1.5 eV too narrow, and can close."], "caution": "Some of these results are doubtful; see the notes after them.", "values": {"stable_charges": null, "transition_levels": null}, "structure": {"cell": {"a": 6.998, "b": 9.05, "c": 7.32, "beta": 114.95}, "sites": [["Ag", "4e", 0, 0.3321, 0.25], ["Sn", "4a", 0, 0, 0], ["As", "4e", 0, 0.6819, 0.25], ["O", "4e", 0, 0.0788, 0.25], ["O", "8f", 0.1032, 0.2114, 0.6235], ["O", "8f", 0.1838, 0.4315, 0.9159]], "relaxed_in": "r²SCAN", "starting_structure": "a calculated one from the Alexandria database"}, "ground_state": {"method": "r²SCAN", "program": "our DFT code", "energy_above_hull_meV_per_atom": 2, "magnetic_order": "none"}, "notes_on_the_results": {"notes": ["VASP then ran HSE06 on three of the defect's structures and on the perfect cell, with the atoms held. Those are the states that were stable in r²SCAN or might become so, and the hybrid hasn't tested any other charge. The valence-band top is the perfect cell's highest level, moved by r²SCAN's step from its k-point to the true top, and the gap of 2.3 eV is HSE06's by our DFT code. These values leave out spin–orbit coupling, which narrows the ground state's gap by 0.05 eV.", "Its levels in HSE06 aren't settled, since not every run finished soundly.", "Counting from the valence-band top, the study from r²SCAN's energies, in the same gap, has (0/−1) at 1.27 eV. That study's energy at a charge of 0 isn't plain r²SCAN's, whose self-interaction tends to spread a carrier. The trapped hole's energy is taken from its orbital, as calculated in the same structure without that carrier.", "These further numbers aren't settled. By HSE06's own states, at 0 and −1, (0/−1) lies 0.70 eV above the valence-band top."]}, "run_times": {"this_property": ["Our DFT code, r²SCAN single point (16 atoms, 45 k-points): 6 s on 4 vCPUs (AMD EPYC).", "Our DFT code, HSE06 single point with band energies (16 atoms, 84 k-points, bands at 2 k-points): 1.9 min on 16 vCPUs (AMD EPYC).", "Our DFT code, r²SCAN single point with band energies (16 atoms, 100 k-points, bands at 4 k-points): 13 s on 4 vCPUs (AMD EPYC).", "Our DFT code, r²SCAN DFPT Γ-point phonons, permittivity and Born charges with their ground state (16 atoms, 120 k-points, further k-points of its own for the field's response): 1.8 min on 16 vCPUs (AMD EPYC).", "pydefect, finite-size charge corrections, 19 runs: 1 to 3 s each on 4 vCPUs (AMD EPYC), summing to 43 s.", "Its runs, timed or not, include those on the perfect crystal, and the semilocal search for the defect's structures."]}}